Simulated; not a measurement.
{"formula": "Ni3V2O8", "space_group": "Cmce", "property": "the elastic constants, and the bulk, shear and Young's moduli", "method": {"name": "small strains, starting from the crystal as relaxed in BEEF-vdW", "program": "VASP 6.6.1", "run_in": "BEEF-vdW", "as_run": ["VASP strained the relaxed crystal, in BEEF-vdW."], "in_general": "The cell is strained slightly along each independent direction, its atoms are relaxed, and the elastic constants are read from the stresses, in the ground state's own method and magnetic order. The moduli are Hill's means for a dense polycrystal at 0 K. They say how a perfect crystal gives at first, and nothing of when it yields or breaks. Our DFT code, VASP or ABINIT gives the forces and stresses, and our own scripts fit the constants to them. Outside our DFT code they also relax the atoms, and they correct VASP's stress for its cutoff."}, "notes": ["VASP strained the relaxed crystal, in BEEF-vdW."], "values": {"bulk_modulus_in_GPa": 121, "shear_modulus_in_GPa": 60, "Young's_modulus_in_GPa": 155}, "structure": {"cell": {"a": 5.984, "b": 11.549, "c": 8.319}, "sites": [["Ni", "4a", 0, 0, 0], ["Ni", "8e", 0.25, 0.131, 0.25], ["V", "8f", 0, 0.1239, 0.6182], ["O", "8f", 0, -0.0006, 0.2453], ["O", "8f", 0, 0.2484, 0.2289], ["O", "16g", 0.2337, 0.1181, 0.498]], "relaxed_in": "BEEF-vdW", "starting_structure": "a measured one from the Crystallography Open Database"}, "notes_on_the_results": {"notes": ["Elastic constants in GPa (atoms relaxed under strains of about 1%, x along a and y in the plane of a and b, averaged over magnetic domains): C₁₁ = 190, C₁₂ = 76.7, C₁₃ = 80.5, C₂₂ = 216, C₂₃ = 83.6, C₃₃ = 202, C₄₄ = 57.4, C₅₅ = 66.0, C₆₆ = 55.9.", "A polycrystal, by Hill's mean: bulk modulus 121 GPa, shear modulus 60.1 GPa, Young's modulus 155 GPa, Poisson's ratio 0.29."]}, "run_times": {"this_calculation": ["The learned potential PET-OMat, finite-difference Hessian to precondition DFT's relaxation, 9 runs (26 atoms): 11 to 16 s each on 4 vCPUs (AMD EPYC), summing to 2.0 min.", "VASP, BEEF-vdW relaxation in a fixed cell for the elastic constants, 9 runs (26 atoms, 60 k-points, spin-polarised): from 14 min (3 steps) to 69 min (6 steps) on 32 vCPUs, summing to 4.0 h.", "Together these used 127 vCPU-hours."]}}